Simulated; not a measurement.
{"material": "amorphous Ti₀.₉Mg₀.₁O₁.₉ on 4H-SiC", "family": "amorphous insulators on GaN and silicon carbide", "design": {"channel": "4H-SiC", "host": "Ti", "guest": "Mg", "share": 0.1, "nitrogen": 0}, "what": "one periodic stack of amorphous Ti₀.₉Mg₀.₁O₁.₉ and 4H-SiC(0001), with two interfaces", "formula": "Mg3Ti31C120H24O77Si120", "method": "Quenched from the melt with the learned potential PET-MAD, and partly relaxed in r²SCAN with the channel's inner planes held. The barriers use this stack's line-up, HSE06 edges for the channel, and dielectric-dependent PBE0 edges for the vibrating glass. The channel is two mirrored halves, whose backs are capped with hydrogen and face each other across a gap.", "check_against_measurements": {"summary": "Barriers for holes were compared with 18 photoemission values from three groups, mostly of simple oxides on GaN. A change of insulator within one group's values was 0.63 eV off, against 1.03 eV for predicting no change, but among the metal oxides alone it was hardly better than predicting no change. Barriers for electrons failed the same check (1.6 eV off, no better than no change), and oxynitrides, the interface's own dipole and the other properties are unchecked.", "properties": {"barrier for holes": {"bar": "missed, with an error in a change of 0.63 eV, where 0.5 was allowed and predicting no change gives 1.03", "least_change_taken_as_resolved": "0.65 eV"}}, "failed": {"barrier for electrons": "an error in a change of 1.63 eV, against a bar of 0.50 and 1.60 for predicting no change"}}, "known_limit": "Against 12 measured cases on GaN and SiC, ten of this method's conduction edges were within about 0.8 eV, as often high as low. MgO's was about 3 eV too low, and that of an oxide of Al and Ti 1.5 eV too high. So a change in the barrier for electrons between insulators was no better than predicting none.", "caveats": ["By our own rule, a cell is partly crystallised if its cations' strongest Bragg peak is over half a perfect crystal's. Glassy ones have 0.15 to 0.4 of it, and some lie between.", "The hybrid's gaps of these glasses can miss those of real films by about 2 eV either way. Silica's is 9.9 eV against a measured 8.9 (Afanas'ev and Stesmans, 2000), and MgO's barriers on GaN are 2.3 eV for holes and 0.1 for electrons, against a measured 1.2 and 2.8 (Supardan and colleagues, 2019)."], "quench_ps": 13.8, "partly_crystallised": false, "strongest_bragg_peak_of_the_cations": 0.24, "barriers_ev": {"electrons": -0.524, "holes": 2.037}, "r2scan_gap_at_one_k_point_ev": 1.837, "largest_force_left_ev_angstrom": 0.111, "structure_from_learned_potential": {"lattice_angstrom": [[9.228, 5.328, 0.0], [-9.228, 5.328, 0.0], [0.0, 0.0, 44.693]], "sites_fractional": [["Si", 0.993, 0.4972, 0.617], ["Si", 0.1615, 0.832, 0.614], ["Si", 0.0014, 0.0016, 0.6134], ["Si", 0.1652, 0.3337, 0.613], ["Si", 0.3306, 0.6647, 0.6134], ["Si", 0.3298, 0.1646, 0.6126], ["Si", 0.4968, 0.5027, 0.6119], ["Si", 0.669, 0.8362, 0.6097], ["Si", 0.4971, 0.9983, 0.6121], ["Si", 0.6574, 0.3272, 0.6151], ["Si", 0.828, 0.6677, 0.6136], ["Si", 0.8281, 0.163, 0.6132], ["C", 0.1614, 0.6639, 0.6011], ["C", 0.3297, 0.9974, 0.5988], ["C", 0.1658, 0.1682, 0.5989], ["C", 0.3301, 0.4997, 0.5984], ["C", 0.4974, 0.8317, 0.5988], ["C", 0.4962, 0.3339, 0.5996], ["C", 0.6639, 0.6663, 0.5977], ["C", 0.8361, 0.0027, 0.598], ["C", 0.6639, 0.1659, 0.5988], ["C", 0.828, 0.4977, 0.6016], ["C", 0.9964, 0.8321, 0.5992], ["C", 0.9963, 0.3332, 0.6009], ["Si", 0.165, 0.6657, 0.5578], ["Si", 0.3324, 0.9993, 0.5568], ["Si", 0.1666, 0.167, 0.5568], ["Si", 0.3328, 0.4998, 0.5566], ["Si", 0.499, 0.8329, 0.5566], ["Si", 0.4995, 0.3333, 0.5571], ["Si", 0.6664, 0.6663, 0.5562], ["Si", 0.8344, 0.001, 0.5564], ["Si", 0.6663, 0.1669, 0.5569], ["Si", 0.8326, 0.4993, 0.558], ["Si", 0.9993, 0.833, 0.5571], ["Si", 0.9992, 0.3338, 0.5577], ["C", 0.1667, 0.5, 0.5429], ["C", 0.3333, 0.8333, 0.5429], ["C", 0.1667, 1.0, 0.5429], ["C", 0.3333, 0.3333, 0.5429], ["C", 0.5, 0.6667, 0.5429], ["C", 0.5, 0.1667, 0.5429], ["C", 0.6667, 0.5, 0.5429], ["C", 0.8333, 0.8333, 0.5429], ["C", 0.6667, 1.0, 0.5429], ["C", 0.8333, 0.3333, 0.5429], ["C", 0.0, 0.6667, 0.5429], ["C", 0.0, 0.1667, 0.5429], ["Si", 0.1667, 0.5, 0.5005], ["Si", 0.3333, 0.8333, 0.5005], ["Si", 0.1667, 1.0, 0.5005], ["Si", 0.3333, 0.3333, 0.5005], ["Si", 0.5, 0.6667, 0.5005], ["Si", 0.5, 0.1667, 0.5005], ["Si", 0.6667, 0.5, 0.5005], ["Si", 0.8333, 0.8333, 0.5005], ["Si", 0.6667, 1.0, 0.5005], ["Si", 0.8333, 0.3333, 0.5005], ["Si", 0.0, 0.6667, 0.5005], ["Si", 0.0, 0.1667, 0.5005], ["C", 0.1667, 0.6667, 0.4864], ["C", 0.3333, 0.0, 0.4864], ["C", 0.1667, 0.1667, 0.4864], ["C", 0.3333, 0.5, 0.4864], ["C", 0.5, 0.8333, 0.4864], ["C", 0.5, 0.3333, 0.4864], ["C", 0.6667, 0.6667, 0.4864], ["C", 0.8333, 0.0, 0.4864], ["C", 0.6667, 0.1667, 0.4864], ["C", 0.8333, 0.5, 0.4864], ["C", 0.0, 0.8333, 0.4864], ["C", 0.0, 0.3333, 0.4864], ["Si", 0.1667, 0.6667, 0.4441], ["Si", 0.3333, 0.0, 0.4441], ["Si", 0.1667, 0.1667, 0.4441], ["Si", 0.3333, 0.5, 0.4441], ["Si", 0.5, 0.8333, 0.4441], ["Si", 0.5, 0.3333, 0.4441], ["Si", 0.6667, 0.6667, 0.4441], ["Si", 0.8333, 0.0, 0.4441], ["Si", 0.6667, 0.1667, 0.4441], ["Si", 0.8333, 0.5, 0.4441], ["Si", 0.0, 0.8333, 0.4441], ["Si", 0.0, 0.3333, 0.4441], ["C", 1.0, 0.5, 0.4302], ["C", 0.1667, 0.8333, 0.4302], ["C", 0.0, 0.0, 0.4302], ["C", 0.1667, 0.3333, 0.4302], ["C", 0.3333, 0.6667, 0.4302], ["C", 0.3333, 0.1667, 0.4302], ["C", 0.5, 0.5, 0.4302], ["C", 0.6667, 0.8333, 0.4302], ["C", 0.5, 1.0, 0.4302], ["C", 0.6667, 0.3333, 0.4302], ["C", 0.8333, 0.6667, 0.4302], ["C", 0.8333, 0.1667, 0.4302], ["Si", 1.0, 0.5, 0.3878], ["Si", 0.1667, 0.8333, 0.3878], ["Si", 0.0, 0.0, 0.3878], ["Si", 0.1667, 0.3333, 0.3878], ["Si", 0.3333, 0.6667, 0.3878], ["Si", 0.3333, 0.1667, 0.3878], ["Si", 0.5, 0.5, 0.3878], ["Si", 0.6667, 0.8333, 0.3878], ["Si", 0.5, 1.0, 0.3878], ["Si", 0.6667, 0.3333, 0.3878], ["Si", 0.8333, 0.6667, 0.3878], ["Si", 0.8333, 0.1667, 0.3878], ["C", 0.1667, 0.6667, 0.3737], ["C", 0.3333, 0.0, 0.3737], ["C", 0.1667, 0.1667, 0.3737], ["C", 0.3333, 0.5, 0.3737], ["C", 0.5, 0.8333, 0.3737], ["C", 0.5, 0.3333, 0.3737], ["C", 0.6667, 0.6667, 0.3737], ["C", 0.8333, 0.0, 0.3737], ["C", 0.6667, 0.1667, 0.3737], ["C", 0.8333, 0.5, 0.3737], ["C", 0.0, 0.8333, 0.3737], ["C", 0.0, 0.3333, 0.3737], ["H", 0.1667, 0.6667, 0.3498], ["H", 0.3333, 0.0, 0.3498], ["H", 0.1667, 0.1667, 0.3498], ["H", 0.3333, 0.5, 0.3498], ["H", 0.5, 0.8333, 0.3498], ["H", 0.5, 0.3333, 0.3498], ["H", 0.6667, 0.6667, 0.3498], ["H", 0.8333, 0.0, 0.3498], ["H", 0.6667, 0.1667, 0.3498], ["H", 0.8333, 0.5, 0.3498], ["H", 0.0, 0.8333, 0.3498], ["H", 0.0, 0.3333, 0.3498], ["Si", 0.0011, 0.5067, 0.001], ["Si", 0.17, 0.8368, 0.001], ["Si", 0.0027, 0.0064, 0.999], ["Si", 0.1635, 0.3368, 0.0009], ["Si", 0.3302, 0.6665, 0.0015], ["Si", 0.3366, 0.1706, 0.9981], ["Si", 0.4952, 0.5023, 0.9992], ["Si", 0.6604, 0.8424, 0.9974], ["Si", 0.4994, 0.006, 0.0005], ["Si", 0.6666, 0.3385, 0.0001], ["Si", 0.8344, 0.6707, 0.9993], ["Si", 0.8348, 0.1772, 0.0001], ["C", 0.1659, 0.6695, 0.0155], ["C", 0.3337, 0.0056, 0.0143], ["C", 0.1696, 0.1714, 0.0133], ["C", 0.3314, 0.5013, 0.015], ["C", 0.4961, 0.837, 0.0143], ["C", 0.4999, 0.3376, 0.0135], ["C", 0.6652, 0.6729, 0.0115], ["C", 0.833, 0.0053, 0.0122], ["C", 0.6663, 0.1715, 0.0144], ["C", 0.8327, 0.5035, 0.0141], ["C", 0.0009, 0.8379, 0.0133], ["C", 0.0004, 0.3396, 0.0151], ["Si", 0.1665, 0.6669, 0.0569], ["Si", 0.3335, 0.0012, 0.0563], ["Si", 0.1677, 0.1674, 0.0558], ["Si", 0.333, 0.4999, 0.0566], ["Si", 0.4995, 0.834, 0.0562], ["Si", 0.4997, 0.3339, 0.0559], ["Si", 0.6663, 0.6681, 0.0551], ["Si", 0.8331, 0.0006, 0.0554], ["Si", 0.6666, 0.1675, 0.0564], ["Si", 0.8331, 0.5004, 0.0563], ["Si", 0.0, 0.8342, 0.0559], ["Si", 0.0002, 0.3344, 0.0568], ["C", 0.1667, 0.5, 0.0703], ["C", 0.3333, 0.8333, 0.0703], ["C", 0.1667, 1.0, 0.0703], ["C", 0.3333, 0.3333, 0.0703], ["C", 0.5, 0.6667, 0.0703], ["C", 0.5, 0.1667, 0.0703], ["C", 0.6667, 0.5, 0.0703], ["C", 0.8333, 0.8333, 0.0703], ["C", 0.6667, 1.0, 0.0703], ["C", 0.8333, 0.3333, 0.0703], ["C", 0.0, 0.6667, 0.0703], ["C", 0.0, 0.1667, 0.0703], ["Si", 0.1667, 0.5, 0.1127], ["Si", 0.3333, 0.8333, 0.1127], ["Si", 0.1667, 1.0, 0.1127], ["Si", 0.3333, 0.3333, 0.1127], ["Si", 0.5, 0.6667, 0.1127], ["Si", 0.5, 0.1667, 0.1127], ["Si", 0.6667, 0.5, 0.1127], ["Si", 0.8333, 0.8333, 0.1127], ["Si", 0.6667, 1.0, 0.1127], ["Si", 0.8333, 0.3333, 0.1127], ["Si", 0.0, 0.6667, 0.1127], ["Si", 0.0, 0.1667, 0.1127], ["C", 0.1667, 0.6667, 0.1268], ["C", 0.3333, 0.0, 0.1268], ["C", 0.1667, 0.1667, 0.1268], ["C", 0.3333, 0.5, 0.1268], ["C", 0.5, 0.8333, 0.1268], ["C", 0.5, 0.3333, 0.1268], ["C", 0.6667, 0.6667, 0.1268], ["C", 0.8333, 0.0, 0.1268], ["C", 0.6667, 0.1667, 0.1268], ["C", 0.8333, 0.5, 0.1268], ["C", 0.0, 0.8333, 0.1268], ["C", 0.0, 0.3333, 0.1268], ["Si", 0.1667, 0.6667, 0.169], ["Si", 0.3333, 0.0, 0.169], ["Si", 0.1667, 0.1667, 0.169], ["Si", 0.3333, 0.5, 0.169], ["Si", 0.5, 0.8333, 0.169], ["Si", 0.5, 0.3333, 0.169], ["Si", 0.6667, 0.6667, 0.169], ["Si", 0.8333, 0.0, 0.169], ["Si", 0.6667, 0.1667, 0.169], ["Si", 0.8333, 0.5, 0.169], ["Si", 0.0, 0.8333, 0.169], ["Si", 0.0, 0.3333, 0.169], ["C", 1.0, 0.5, 0.183], ["C", 0.1667, 0.8333, 0.183], ["C", 0.0, 0.0, 0.183], ["C", 0.1667, 0.3333, 0.183], ["C", 0.3333, 0.6667, 0.183], ["C", 0.3333, 0.1667, 0.183], ["C", 0.5, 0.5, 0.183], ["C", 0.6667, 0.8333, 0.183], ["C", 0.5, 1.0, 0.183], ["C", 0.6667, 0.3333, 0.183], ["C", 0.8333, 0.6667, 0.183], ["C", 0.8333, 0.1667, 0.183], ["Si", 1.0, 0.5, 0.2253], ["Si", 0.1667, 0.8333, 0.2253], ["Si", 0.0, 0.0, 0.2253], ["Si", 0.1667, 0.3333, 0.2253], ["Si", 0.3333, 0.6667, 0.2253], ["Si", 0.3333, 0.1667, 0.2253], ["Si", 0.5, 0.5, 0.2253], ["Si", 0.6667, 0.8333, 0.2253], ["Si", 0.5, 1.0, 0.2253], ["Si", 0.6667, 0.3333, 0.2253], ["Si", 0.8333, 0.6667, 0.2253], ["Si", 0.8333, 0.1667, 0.2253], ["C", 0.1667, 0.6667, 0.2395], ["C", 0.3333, 0.0, 0.2395], ["C", 0.1667, 0.1667, 0.2395], ["C", 0.3333, 0.5, 0.2395], ["C", 0.5, 0.8333, 0.2395], ["C", 0.5, 0.3333, 0.2395], ["C", 0.6667, 0.6667, 0.2395], ["C", 0.8333, 0.0, 0.2395], ["C", 0.6667, 0.1667, 0.2395], ["C", 0.8333, 0.5, 0.2395], ["C", 0.0, 0.8333, 0.2395], ["C", 0.0, 0.3333, 0.2395], ["H", 0.1667, 0.6667, 0.2634], ["H", 0.3333, 0.0, 0.2634], ["H", 0.1667, 0.1667, 0.2634], ["H", 0.3333, 0.5, 0.2634], ["H", 0.5, 0.8333, 0.2634], ["H", 0.5, 0.3333, 0.2634], ["H", 0.6667, 0.6667, 0.2634], ["H", 0.8333, 0.0, 0.2634], ["H", 0.6667, 0.1667, 0.2634], ["H", 0.8333, 0.5, 0.2634], ["H", 0.0, 0.8333, 0.2634], ["H", 0.0, 0.3333, 0.2634], ["Ti", 0.5227, 0.2167, 0.9365], ["O", 0.4948, 0.428, 0.7592], ["O", 0.6243, 0.297, 0.6507], ["O", 0.178, 0.348, 0.6499], ["Ti", 0.5603, 0.9391, 0.9319], ["O", 0.3259, 0.1462, 0.6492], ["O", 0.9985, 0.0461, 0.8165], ["O", 0.665, 0.5859, 0.7044], ["Ti", 0.9745, 0.3492, 0.9369], ["Ti", 0.285, 0.4957, 0.6749], ["Ti", 0.5739, 0.5226, 0.8935], ["O", 0.0402, 0.5131, 0.7535], ["O", 0.9712, 0.2486, 0.801], ["Mg", 0.3133, 0.6497, 0.8843], ["Ti", 0.0075, 0.6719, 0.7529], ["O", 0.6939, 0.9342, 0.9071], ["O", 0.2563, 0.6174, 0.7953], ["O", 0.7582, 0.6151, 0.9059], ["Ti", 0.232, 0.5562, 0.7552], ["O", 0.9498, 0.8091, 0.7685], ["O", 0.6859, 0.8453, 0.6462], ["O", 0.6343, 0.8624, 0.9621], ["O", 0.742, 0.27, 0.7709], ["O", 0.0498, 0.6919, 0.9159], ["Ti", 0.1489, 0.9771, 0.6743], ["O", 0.585, 0.5862, 0.8555], ["O", 0.0083, 0.518, 0.9637], ["O", 0.3639, 0.4214, 0.7018], ["O", 0.0204, 0.0216, 0.9628], ["O", 0.5063, 0.0256, 0.9639], ["O", 0.4465, 0.5842, 0.906], ["O", 0.5941, 0.3757, 0.8119], ["Ti", 0.8733, 0.5777, 0.93], ["O", 0.2942, 0.3351, 0.8095], ["O", 0.1486, 0.3371, 0.964], ["O", 0.4176, 0.939, 0.8041], ["O", 0.8102, 0.1389, 0.6495], ["O", 0.9242, 0.7606, 0.8363], ["O", 0.5937, 0.1206, 0.9123], ["Ti", 0.6056, 0.0609, 0.7891], ["O", 0.5618, 0.2793, 0.7103], ["O", 0.8466, 0.3072, 0.7157], ["Ti", 0.6521, 0.1914, 0.7308], ["Ti", 0.5925, 0.8345, 0.7322], ["O", 0.1986, 0.0599, 0.7846], ["O", 0.866, 0.1691, 0.8643], ["O", 0.3725, 0.8098, 0.916], ["Ti", 0.5153, 0.424, 0.7194], ["O", 0.5354, 0.3377, 0.9057], ["O", 0.3157, 0.6467, 0.9651], ["O", 0.4723, 0.0998, 0.7599], ["Ti", 0.6078, 0.7512, 0.8356], ["O", 0.5912, 0.0611, 0.6989], ["O", 0.9481, 0.6192, 0.7143], ["Ti", 0.9815, 0.6291, 0.8349], ["O", 0.8098, 0.9985, 0.7043], ["O", 0.5003, 0.9969, 0.6488], ["O", 0.567, 0.7749, 0.6924], ["Ti", 0.4798, 0.1345, 0.6743], ["O", 0.0242, 0.011, 0.6494], ["Mg", 0.9436, 0.2883, 0.7564], ["Ti", 0.8432, 0.0911, 0.8261], ["O", 0.1593, 0.6561, 0.8528], ["O", 0.9925, 0.1101, 0.7545], ["O", 0.9681, 0.1925, 0.9168], ["O", 0.3175, 0.0376, 0.6966], ["O", 0.6618, 0.3416, 0.9629], ["O", 0.1619, 0.5127, 0.7026], ["Ti", 0.6924, 0.9894, 0.6745], ["O", 0.1522, 0.8127, 0.8087], ["O", 0.8606, 0.3952, 0.9145], ["O", 0.8404, 0.4458, 0.8481], ["O", 0.8047, 0.6733, 0.6498], ["O", 0.7268, 0.8027, 0.7464], ["Ti", 0.4835, 0.4525, 0.7985], ["O", 0.2657, 0.3024, 0.9174], ["O", 0.3278, 0.6501, 0.6498], ["O", 0.1902, 0.8267, 0.9652], ["Ti", 0.6528, 0.6707, 0.6703], ["O", 0.3542, 0.1697, 0.9611], ["Ti", 0.1256, 0.2121, 0.7892], ["O", 0.6774, 0.9461, 0.8059], ["Ti", 0.9758, 0.481, 0.6961], ["O", 0.6556, 0.0225, 0.7508], ["O", 0.979, 0.4886, 0.6543], ["O", 0.5645, 0.6497, 0.8013], ["Ti", 0.2015, 0.7022, 0.9386], ["O", 0.4649, 0.4895, 0.9631], ["Ti", 0.3184, 0.4709, 0.937], ["Ti", 0.2982, 0.9675, 0.7744], ["O", 0.8456, 0.6624, 0.9633], ["O", 0.44, 0.749, 0.8477], ["Ti", 0.2943, 0.7491, 0.8222], ["O", 0.415, 0.6997, 0.7447], ["O", 0.9096, 0.5556, 0.7961], ["O", 0.7014, 0.1798, 0.8235], ["O", 0.0277, 0.9234, 0.7072], ["Mg", 0.759, 0.272, 0.8787], ["Ti", 0.7566, 0.371, 0.8086], ["Ti", 0.0221, 0.8898, 0.8049], ["O", 0.8462, 0.2144, 0.9645], ["Ti", 0.91, 0.9463, 0.7329], ["O", 0.1507, 0.8368, 0.6506], ["Ti", 0.8607, 0.018, 0.8877], ["Ti", 0.1003, 0.1362, 0.9293], ["O", 0.1844, 0.3731, 0.7603], ["O", 0.1714, 0.5141, 0.9185], ["O", 0.782, 0.9065, 0.8524], ["O", 0.0218, 0.0044, 0.8998], ["O", 0.1972, 0.8082, 0.7497], ["O", 0.4983, 0.5261, 0.6491]]}, "structure_after_r2scan": {"lattice_angstrom": [[9.228, 5.328, 0.0], [-9.228, 5.328, 0.0], [0.0, 0.0, 44.693]], "sites_fractional": [["Si", 0.9963, 0.4958, 0.6152], ["Si", 0.1656, 0.8315, 0.6135], ["Si", 0.0054, 0.0006, 0.6139], ["Si", 0.1675, 0.3322, 0.6124], ["Si", 0.3332, 0.6634, 0.6138], ["Si", 0.3332, 0.1645, 0.6127], ["Si", 0.4998, 0.5027, 0.612], ["Si", 0.6704, 0.8359, 0.61], ["Si", 0.5004, 0.9987, 0.6123], ["Si", 0.6613, 0.3282, 0.6146], ["Si", 0.831, 0.6676, 0.6132], ["Si", 0.8318, 0.1637, 0.6123], ["C", 0.165, 0.6637, 0.6008], ["C", 0.3328, 0.9976, 0.5988], ["C", 0.1682, 0.1669, 0.599], ["C", 0.3327, 0.4991, 0.5984], ["C", 0.4992, 0.8314, 0.5991], ["C", 0.4989, 0.3341, 0.5996], ["C", 0.6664, 0.6667, 0.5978], ["C", 0.8386, 0.0014, 0.5984], ["C", 0.6664, 0.1662, 0.5986], ["C", 0.8307, 0.4981, 0.6011], ["C", 0.9994, 0.8315, 0.5993], ["C", 0.9994, 0.3323, 0.5999], ["Si", 0.166, 0.6659, 0.5576], ["Si", 0.3331, 0.9994, 0.5568], ["Si", 0.1669, 0.1666, 0.5568], ["Si", 0.3332, 0.4997, 0.5566], ["Si", 0.4992, 0.8327, 0.5567], ["Si", 0.4997, 0.3334, 0.5571], ["Si", 0.6666, 0.6664, 0.5562], ["Si", 0.835, 0.0006, 0.5565], ["Si", 0.6666, 0.1668, 0.5568], ["Si", 0.8328, 0.4994, 0.5577], ["Si", 0.9997, 0.833, 0.5571], ["Si", 0.9998, 0.3333, 0.5572], ["C", 0.1667, 0.5, 0.5429], ["C", 0.3333, 0.8333, 0.5429], ["C", 0.1667, 1.0, 0.5429], ["C", 0.3333, 0.3333, 0.5429], ["C", 0.5, 0.6667, 0.5429], ["C", 0.5, 0.1667, 0.5429], ["C", 0.6667, 0.5, 0.5429], ["C", 0.8333, 0.8333, 0.5429], ["C", 0.6667, 1.0, 0.5429], ["C", 0.8333, 0.3333, 0.5429], ["C", 0.0, 0.6667, 0.5429], ["C", 0.0, 0.1667, 0.5429], ["Si", 0.1667, 0.5, 0.5005], ["Si", 0.3333, 0.8333, 0.5005], ["Si", 0.1667, 1.0, 0.5005], ["Si", 0.3333, 0.3333, 0.5005], ["Si", 0.5, 0.6667, 0.5005], ["Si", 0.5, 0.1667, 0.5005], ["Si", 0.6667, 0.5, 0.5005], ["Si", 0.8333, 0.8333, 0.5005], ["Si", 0.6667, 1.0, 0.5005], ["Si", 0.8333, 0.3333, 0.5005], ["Si", 0.0, 0.6667, 0.5005], ["Si", 0.0, 0.1667, 0.5005], ["C", 0.1667, 0.6667, 0.4864], ["C", 0.3333, 0.0, 0.4864], ["C", 0.1667, 0.1667, 0.4864], ["C", 0.3333, 0.5, 0.4864], ["C", 0.5, 0.8333, 0.4864], ["C", 0.5, 0.3333, 0.4864], ["C", 0.6667, 0.6667, 0.4864], ["C", 0.8333, 0.0, 0.4864], ["C", 0.6667, 0.1667, 0.4864], ["C", 0.8333, 0.5, 0.4864], ["C", 0.0, 0.8333, 0.4864], ["C", 0.0, 0.3333, 0.4864], ["Si", 0.1667, 0.6667, 0.4441], ["Si", 0.3333, 0.0, 0.4441], ["Si", 0.1667, 0.1667, 0.4441], ["Si", 0.3333, 0.5, 0.4441], ["Si", 0.5, 0.8333, 0.4441], ["Si", 0.5, 0.3333, 0.4441], ["Si", 0.6667, 0.6667, 0.4441], ["Si", 0.8333, 0.0, 0.4441], ["Si", 0.6667, 0.1667, 0.4441], ["Si", 0.8333, 0.5, 0.4441], ["Si", 0.0, 0.8333, 0.4441], ["Si", 0.0, 0.3333, 0.4441], ["C", 1.0, 0.5, 0.4302], ["C", 0.1667, 0.8333, 0.4302], ["C", 0.0, 0.0, 0.4302], ["C", 0.1667, 0.3333, 0.4302], ["C", 0.3333, 0.6667, 0.4302], ["C", 0.3333, 0.1667, 0.4302], ["C", 0.5, 0.5, 0.4302], ["C", 0.6667, 0.8333, 0.4302], ["C", 0.5, 1.0, 0.4302], ["C", 0.6667, 0.3333, 0.4302], ["C", 0.8333, 0.6667, 0.4302], ["C", 0.8333, 0.1667, 0.4302], ["Si", 1.0, 0.5, 0.3878], ["Si", 0.1667, 0.8333, 0.3878], ["Si", 0.0, 0.0, 0.3878], ["Si", 0.1667, 0.3333, 0.3878], ["Si", 0.3333, 0.6667, 0.3878], ["Si", 0.3333, 0.1667, 0.3878], ["Si", 0.5, 0.5, 0.3878], ["Si", 0.6667, 0.8333, 0.3878], ["Si", 0.5, 1.0, 0.3878], ["Si", 0.6667, 0.3333, 0.3878], ["Si", 0.8333, 0.6667, 0.3878], ["Si", 0.8333, 0.1667, 0.3878], ["C", 0.1667, 0.6667, 0.3737], ["C", 0.3333, 0.0, 0.3737], ["C", 0.1667, 0.1667, 0.3737], ["C", 0.3333, 0.5, 0.3737], ["C", 0.5, 0.8333, 0.3737], ["C", 0.5, 0.3333, 0.3737], ["C", 0.6667, 0.6667, 0.3737], ["C", 0.8333, 0.0, 0.3737], ["C", 0.6667, 0.1667, 0.3737], ["C", 0.8333, 0.5, 0.3737], ["C", 0.0, 0.8333, 0.3737], ["C", 0.0, 0.3333, 0.3737], ["H", 0.1667, 0.6667, 0.3498], ["H", 0.3333, 0.0, 0.3498], ["H", 0.1667, 0.1667, 0.3498], ["H", 0.3333, 0.5, 0.3498], ["H", 0.5, 0.8333, 0.3498], ["H", 0.5, 0.3333, 0.3498], ["H", 0.6667, 0.6667, 0.3498], ["H", 0.8333, 0.0, 0.3498], ["H", 0.6667, 0.1667, 0.3498], ["H", 0.8333, 0.5, 0.3498], ["H", 0.0, 0.8333, 0.3498], ["H", 0.0, 0.3333, 0.3498], ["Si", 0.0011, 0.5021, 0.0013], ["Si", 0.1699, 0.8321, 0.0005], ["Si", 0.0029, 0.002, 0.9994], ["Si", 0.164, 0.3327, 0.0015], ["Si", 0.3304, 0.6624, 0.0016], ["Si", 0.3368, 0.1662, 0.9988], ["Si", 0.4959, 0.4985, 0.9996], ["Si", 0.6617, 0.8379, 0.998], ["Si", 0.4995, 0.0015, 0.0007], ["Si", 0.6669, 0.3346, 0.0005], ["Si", 0.8351, 0.6664, 0.9992], ["Si", 0.8348, 0.1718, 0.0007], ["C", 0.1662, 0.6659, 0.0153], ["C", 0.3334, 0.0008, 0.0142], ["C", 0.1698, 0.1678, 0.0135], ["C", 0.3319, 0.498, 0.0152], ["C", 0.4966, 0.8332, 0.0142], ["C", 0.5004, 0.3341, 0.0137], ["C", 0.6662, 0.6692, 0.0115], ["C", 0.8335, 0.0013, 0.0126], ["C", 0.6663, 0.1677, 0.0144], ["C", 0.8331, 0.4999, 0.0142], ["C", 0.0014, 0.8339, 0.0131], ["C", 0.0004, 0.3357, 0.0152], ["Si", 0.1665, 0.6664, 0.0569], ["Si", 0.3332, 0.0002, 0.0563], ["Si", 0.1678, 0.1669, 0.056], ["Si", 0.333, 0.4994, 0.0568], ["Si", 0.4993, 0.8333, 0.0563], ["Si", 0.4997, 0.3332, 0.0561], ["Si", 0.6666, 0.6674, 0.0552], ["Si", 0.8331, 0.9998, 0.0556], ["Si", 0.6665, 0.1668, 0.0564], ["Si", 0.8331, 0.4997, 0.0564], ["Si", 0.0002, 0.8334, 0.0558], ["Si", 0.0001, 0.3339, 0.0569], ["C", 0.1667, 0.5, 0.0703], ["C", 0.3333, 0.8333, 0.0703], ["C", 0.1667, 1.0, 0.0703], ["C", 0.3333, 0.3333, 0.0703], ["C", 0.5, 0.6667, 0.0703], ["C", 0.5, 0.1667, 0.0703], ["C", 0.6667, 0.5, 0.0703], ["C", 0.8333, 0.8333, 0.0703], ["C", 0.6667, 1.0, 0.0703], ["C", 0.8333, 0.3333, 0.0703], ["C", 0.0, 0.6667, 0.0703], ["C", 0.0, 0.1667, 0.0703], ["Si", 0.1667, 0.5, 0.1127], ["Si", 0.3333, 0.8333, 0.1127], ["Si", 0.1667, 1.0, 0.1127], ["Si", 0.3333, 0.3333, 0.1127], ["Si", 0.5, 0.6667, 0.1127], ["Si", 0.5, 0.1667, 0.1127], ["Si", 0.6667, 0.5, 0.1127], ["Si", 0.8333, 0.8333, 0.1127], ["Si", 0.6667, 1.0, 0.1127], ["Si", 0.8333, 0.3333, 0.1127], ["Si", 0.0, 0.6667, 0.1127], ["Si", 0.0, 0.1667, 0.1127], ["C", 0.1667, 0.6667, 0.1268], ["C", 0.3333, 0.0, 0.1268], ["C", 0.1667, 0.1667, 0.1268], ["C", 0.3333, 0.5, 0.1268], ["C", 0.5, 0.8333, 0.1268], ["C", 0.5, 0.3333, 0.1268], ["C", 0.6667, 0.6667, 0.1268], ["C", 0.8333, 0.0, 0.1268], ["C", 0.6667, 0.1667, 0.1268], ["C", 0.8333, 0.5, 0.1268], ["C", 0.0, 0.8333, 0.1268], ["C", 0.0, 0.3333, 0.1268], ["Si", 0.1667, 0.6667, 0.169], ["Si", 0.3333, 0.0, 0.169], ["Si", 0.1667, 0.1667, 0.169], ["Si", 0.3333, 0.5, 0.169], ["Si", 0.5, 0.8333, 0.169], ["Si", 0.5, 0.3333, 0.169], ["Si", 0.6667, 0.6667, 0.169], ["Si", 0.8333, 0.0, 0.169], ["Si", 0.6667, 0.1667, 0.169], ["Si", 0.8333, 0.5, 0.169], ["Si", 0.0, 0.8333, 0.169], ["Si", 0.0, 0.3333, 0.169], ["C", 1.0, 0.5, 0.183], ["C", 0.1667, 0.8333, 0.183], ["C", 0.0, 0.0, 0.183], ["C", 0.1667, 0.3333, 0.183], ["C", 0.3333, 0.6667, 0.183], ["C", 0.3333, 0.1667, 0.183], ["C", 0.5, 0.5, 0.183], ["C", 0.6667, 0.8333, 0.183], ["C", 0.5, 1.0, 0.183], ["C", 0.6667, 0.3333, 0.183], ["C", 0.8333, 0.6667, 0.183], ["C", 0.8333, 0.1667, 0.183], ["Si", 1.0, 0.5, 0.2253], ["Si", 0.1667, 0.8333, 0.2253], ["Si", 0.0, 0.0, 0.2253], ["Si", 0.1667, 0.3333, 0.2253], ["Si", 0.3333, 0.6667, 0.2253], ["Si", 0.3333, 0.1667, 0.2253], ["Si", 0.5, 0.5, 0.2253], ["Si", 0.6667, 0.8333, 0.2253], ["Si", 0.5, 1.0, 0.2253], ["Si", 0.6667, 0.3333, 0.2253], ["Si", 0.8333, 0.6667, 0.2253], ["Si", 0.8333, 0.1667, 0.2253], ["C", 0.1667, 0.6667, 0.2395], ["C", 0.3333, 0.0, 0.2395], ["C", 0.1667, 0.1667, 0.2395], ["C", 0.3333, 0.5, 0.2395], ["C", 0.5, 0.8333, 0.2395], ["C", 0.5, 0.3333, 0.2395], ["C", 0.6667, 0.6667, 0.2395], ["C", 0.8333, 0.0, 0.2395], ["C", 0.6667, 0.1667, 0.2395], ["C", 0.8333, 0.5, 0.2395], ["C", 0.0, 0.8333, 0.2395], ["C", 0.0, 0.3333, 0.2395], ["H", 0.1667, 0.6667, 0.2634], ["H", 0.3333, 0.0, 0.2634], ["H", 0.1667, 0.1667, 0.2634], ["H", 0.3333, 0.5, 0.2634], ["H", 0.5, 0.8333, 0.2634], ["H", 0.5, 0.3333, 0.2634], ["H", 0.6667, 0.6667, 0.2634], ["H", 0.8333, 0.0, 0.2634], ["H", 0.6667, 0.1667, 0.2634], ["H", 0.8333, 0.5, 0.2634], ["H", 0.0, 0.8333, 0.2634], ["H", 0.0, 0.3333, 0.2634], ["Ti", 0.5229, 0.1969, 0.9388], ["O", 0.5102, 0.4323, 0.7594], ["O", 0.6337, 0.3037, 0.6505], ["O", 0.1798, 0.3407, 0.6493], ["Ti", 0.564, 0.9259, 0.9322], ["O", 0.3336, 0.1475, 0.6493], ["O", 0.0268, 0.0311, 0.8165], ["O", 0.6692, 0.5904, 0.7052], ["Ti", 0.9787, 0.3342, 0.9382], ["Ti", 0.2896, 0.4861, 0.6742], ["Ti", 0.5653, 0.4897, 0.8951], ["O", 0.0688, 0.5544, 0.7538], ["O", 0.9967, 0.2381, 0.804], ["Mg", 0.3277, 0.6422, 0.8854], ["Ti", 0.0608, 0.7157, 0.7422], ["O", 0.6927, 0.915, 0.9062], ["O", 0.2756, 0.6246, 0.7993], ["O", 0.7483, 0.5839, 0.9069], ["Ti", 0.2523, 0.5709, 0.7595], ["O", 0.9764, 0.7678, 0.7721], ["O", 0.6838, 0.8441, 0.6467], ["O", 0.6366, 0.8544, 0.9624], ["O", 0.7757, 0.2639, 0.7738], ["O", 0.0423, 0.6695, 0.9148], ["Ti", 0.1658, 0.9783, 0.6736], ["O", 0.5771, 0.5499, 0.8559], ["O", 0.0076, 0.5088, 0.9637], ["O", 0.3695, 0.4097, 0.7011], ["O", 0.0199, 0.0127, 0.9633], ["O", 0.5062, 0.0178, 0.9637], ["O", 0.4518, 0.5708, 0.9064], ["O", 0.6336, 0.3875, 0.8099], ["Ti", 0.8705, 0.5557, 0.9318], ["O", 0.3193, 0.3261, 0.8084], ["O", 0.149, 0.331, 0.9644], ["O", 0.4528, 0.9278, 0.8018], ["O", 0.8183, 0.1445, 0.6487], ["O", 0.9467, 0.7353, 0.8377], ["O", 0.5997, 0.1043, 0.9131], ["Ti", 0.6381, 0.0592, 0.7901], ["O", 0.5782, 0.2848, 0.7116], ["O", 0.8634, 0.3179, 0.7188], ["Ti", 0.6693, 0.1964, 0.7326], ["Ti", 0.6145, 0.8258, 0.7358], ["O", 0.2153, 0.0641, 0.7785], ["O", 0.8782, 0.1466, 0.865], ["O", 0.3744, 0.7996, 0.9165], ["Ti", 0.5238, 0.4234, 0.7196], ["O", 0.524, 0.3066, 0.9068], ["O", 0.3147, 0.6387, 0.9652], ["O", 0.5088, 0.1236, 0.7636], ["Ti", 0.6194, 0.7247, 0.8395], ["O", 0.6186, 0.0831, 0.6977], ["O", 0.9832, 0.6307, 0.7056], ["Ti", 0.9857, 0.5905, 0.8472], ["O", 0.8517, 0.0278, 0.6997], ["O", 0.5084, 0.0003, 0.6491], ["O", 0.5953, 0.7948, 0.6957], ["Ti", 0.4971, 0.1424, 0.6744], ["O", 0.0325, 0.0059, 0.65], ["Mg", 0.9737, 0.3071, 0.7586], ["Ti", 0.8759, 0.0769, 0.8262], ["O", 0.1827, 0.658, 0.8566], ["O", 0.0196, 0.1301, 0.7532], ["O", 0.9699, 0.1753, 0.9177], ["O", 0.3339, 0.0417, 0.6963], ["O", 0.6635, 0.3349, 0.963], ["O", 0.1659, 0.4997, 0.7013], ["Ti", 0.7072, 0.9994, 0.6745], ["O", 0.2115, 0.8628, 0.813], ["O", 0.8609, 0.3747, 0.9162], ["O", 0.8255, 0.415, 0.8566], ["O", 0.8092, 0.6743, 0.6498], ["O", 0.779, 0.8272, 0.7453], ["Ti", 0.5087, 0.4505, 0.7992], ["O", 0.2681, 0.2941, 0.9181], ["O", 0.3336, 0.6454, 0.6503], ["O", 0.1889, 0.8176, 0.9645], ["Ti", 0.6618, 0.674, 0.6704], ["O", 0.3552, 0.1617, 0.9617], ["Ti", 0.1478, 0.2006, 0.7886], ["O", 0.7248, 0.9554, 0.8019], ["Ti", 0.9857, 0.4735, 0.6929], ["O", 0.6589, 0.0119, 0.7485], ["O", 0.9845, 0.4806, 0.6519], ["O", 0.5866, 0.6496, 0.8028], ["Ti", 0.2002, 0.6915, 0.9384], ["O", 0.4669, 0.4838, 0.9635], ["Ti", 0.3202, 0.4628, 0.9378], ["Ti", 0.3304, 0.9833, 0.776], ["O", 0.8476, 0.6536, 0.9632], ["O", 0.4616, 0.747, 0.8496], ["Ti", 0.3188, 0.7593, 0.8253], ["O", 0.4399, 0.6799, 0.7473], ["O", 0.9643, 0.5191, 0.8103], ["O", 0.7102, 0.1647, 0.8266], ["O", 0.0544, 0.9171, 0.71], ["Mg", 0.7567, 0.2352, 0.8819], ["Ti", 0.7813, 0.3558, 0.8135], ["Ti", 0.0409, 0.8631, 0.8077], ["O", 0.8456, 0.202, 0.9648], ["Ti", 0.9402, 0.9765, 0.7282], ["O", 0.1633, 0.838, 0.6503], ["Ti", 0.8656, 0.9962, 0.8887], ["Ti", 0.1057, 0.1243, 0.9299], ["O", 0.1953, 0.3875, 0.7634], ["O", 0.1746, 0.5044, 0.9188], ["O", 0.7957, 0.8823, 0.8529], ["O", 0.0297, 0.9897, 0.9008], ["O", 0.2542, 0.8398, 0.748], ["O", 0.5053, 0.5285, 0.6494]]}, "definitions": "The barrier for holes is the channel's valence edge less the insulator's, and that for electrons is the insulator's conduction edge less the channel's. By our own rule, the glass's valence edge passes over one filled level for every 20 anions, which in oxides usually puts it 0.2 to 0.7 eV under the highest, and with nitrogen can put it further. Its conduction edge passes over up to as many empty levels that are spread over fewer than ten atoms.", "run_times": ["r²SCAN and HSE06 on the channel's crystal (8 atoms): 8 s on 16 vCPUs (Intel Xeon).", "melt, quench and vibrations of the glass with PET-MAD, 6 runs (107 atoms): 1,479 to 1,655 s each on 4 vCPUs (Intel Xeon).", "r²SCAN relaxation of the glass in the DFT code, 6 runs (107 atoms): 259 to 1,138 s each on 16 vCPUs (Intel Xeon).", "levels of the glass in the DFT code, once with HSE06 and twice with dielectric-dependent PBE0, 6 runs (107 atoms): 349 to 669 s each on 16 vCPUs (AMD EPYC, Intel Xeon).", "melt and quench of the insulator on the channel with PET-MAD, 10 runs (279 atoms): 1,366 to 5,157 s each on 16 vCPUs (AMD EPYC).", "r²SCAN relaxation of the stack in the DFT code, 10 runs (375 atoms): 208 to 536 s each on 16 vCPUs (Intel Xeon)."]}